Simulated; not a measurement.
{"formula": "RbH2PO2", "space_group": "Pnma", "property": "point defect", "of": {"defect": "F on O's site"}, "method": {"name": "HSE06 supercell at one k-point, with the atoms held where r²SCAN left them after a search in PBEsol, and corrected for its size", "program": "VASP 6.6.1, with our DFT code for the band gap and the permittivities, and pydefect 0.10.1 for the correction"}, "notes": ["Charges from +1 to −1 were calculated, in a supercell of 48 atoms whose images lie 9.9 Å apart. There, at one mean-value k-point, away from Γ, VASP relaxed eleven defect structures with PBEsol, and then, with r²SCAN, the best at each charge that the defect held. A relaxation stops, often at its first step in the second functional, once it is predicted to gain under 4 meV more in the first or 8 meV in the second, and that gain is counted. One that runs out of steps may have up to 50 meV left. The size correction (after Kumagai and Oba) uses a static permittivity of 4.4 to 4.8 by axis.", "Only the nearest neighbours are listed, so longer bonds may be left out.", "The remaining notes are on the crystal's structure and ground state.", "The gap in r²SCAN is typically 20 to 30% too narrow, by our tests."], "caution": "Some of these results are doubtful; see the notes after them.", "structure": {"cell": {"a": 7.887, "b": 6.444, "c": 7.528}, "sites": [["Rb", "4c", 0.1293, 0.25, 0.1394], ["H", "4c", -0.0177, 0.25, 0.5547], ["H", "4c", 0.2613, 0.25, 0.5509], ["P", "4c", 0.1232, 0.25, 0.6725], ["O", "8d", 0.1251, 0.0492, 0.7746]], "relaxed_in": "r²SCAN", "starting_structure": "a measured one from the Crystallography Open Database"}, "values": {"host_band_gap_eV": 6.78, "stable_charges": [1, -1], "transition_levels": [{"charges": "+1/-1", "above_valence_band_eV": 3.99, "below_conduction_band_eV": 2.79}]}, "ground_state": {"method": "r²SCAN", "program": "our DFT code", "energy_above_hull_meV_per_atom": 37, "magnetic_order": "none"}, "notes_on_the_results": {"notes": ["VASP then ran HSE06 on three of the defect's structures and on the perfect cell, with the atoms held. Those are the states that were stable in r²SCAN or might become so, and the hybrid hasn't tested any other charge. The valence-band top is the perfect cell's highest level, moved by r²SCAN's step from its k-point to the true top, and the gap of 6.8 eV is HSE06's by our DFT code.", "As the Fermi level rises through the gap, the defect's charge goes from +1 to −1. (+1/−1) lies 3.99 eV above the valence-band top and 2.79 eV below the conduction-band bottom. It takes more than one electron at once (negative U), and there the charge 0 lies 0.24 eV higher.", "Counting from the valence-band top, the study from r²SCAN's energies, in the same gap, has (+1/−1) at 3.89 eV.", "At a charge of +1, it has 1 P at 1.58 Å, where O had 1 P at 1.51 Å, and lies 0.5 Å off the site. At a charge of −1, it has 1 H at 2.17 Å and 1 Rb at 2.64 Å, where O had 1 P at 1.51 Å (of which 1 P is now 2.92 Å away), and lies 1.1 Å off the site, and one H atom has moved 1.1 Å away from the defect's site.", "HSE06 often makes so wide a gap too narrow, by a few tenths of an eV or, in the widest, by over 2 eV, so levels may lie further from one edge or both than is given, and one just inside the true gap may be missed."], "on_the_method": {"known_error": "Twenty donors' levels were 0.13 eV from measured ones on average, but the eight deeper than 0.1 eV were 0.3 off and the worst 1.2."}}, "run_times": {"this_property": ["Our DFT code, r²SCAN single point (24 atoms, 36 k-points): 13 s on 4 vCPUs (Intel Xeon).", "Our DFT code, HSE06 single point with band energies (24 atoms, 3×3×3 k-mesh, bands at 5 k-points): 2.6 min on 16 vCPUs (Intel Xeon).", "Our DFT code, r²SCAN single point with band energies (24 atoms, 54 k-points, bands at 4 k-points): 18 s on 4 vCPUs (Intel Xeon).", "Our DFT code, r²SCAN DFPT Γ-point phonons, permittivity and Born charges with their ground state (24 atoms, 36 k-points, further k-points of its own for the field's response): 31 s on 16 vCPUs (AMD EPYC).", "pydefect, finite-size charge corrections, 12 runs: 2 to 4 s each on 4 vCPUs, summing to 32 s.", "Its runs, timed or not, include those on the perfect crystal, and the semilocal search for the defect's structures."]}}